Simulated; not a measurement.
{"formula": "Rb3PrNd2Te6", "space_group": "C2/m", "property": "band gap", "method": {"name": "HSE06, without phonons or spin–orbit coupling, but for the values that name the coupling", "program": "our DFT code", "known_error": "In our tests on six semiconductors with 4f electrons in the core, HSE06's gap was narrower than the measured one, mostly an edge of absorption, by 0.35 eV on average and by up to 0.6."}, "notes": ["HSE06's band edges were sought on its k-mesh, at points where the ground state's bands lie at or near their edges, and where its own levels pointed to a narrower gap. So a place that symmetry doesn't fix is usually taken from those bands, and is only rough.", "Real 4f levels can lie within the gap, and absorb light below it.", "Coordinates of k are in the reciprocal axes of the conventional cell.", "The remaining notes are on the crystal's structure and ground state.", "Pr and Nd are calculated as trivalent, with their 4f electrons held in the core, so those moments and levels are left out. Their PAW files are pslibrary's, regenerated with an added f projector that was set by agreement with VASP.", "The ground state's values with spin–orbit coupling are our DFT code's without it, plus the changes that VASP finds in r²SCAN, since our DFT code can't add it with our PAW files that hold 4f electrons in the core."], "caution": "The crystal's structure or ground state is in some doubt; see the notes after the results.", "structure": {"cell": {"a": 8, "b": 13.857, "c": 8.862, "beta": 107.51}, "sites": [["Rb", "2a", 0, 0, 0], ["Rb", "4g", 0, 0.3339, 0], ["Pr", "2d", 0, 0.5, 0.5], ["Nd", "4h", 0, 0.1667, 0.5], ["Te", "4i", 0.2344, 0, 0.7086], ["Te", "8j", 0.2372, 0.3324, 0.7088]], "relaxed_in": "r²SCAN+rVV10", "starting_structure": "a calculated one from the Alexandria database"}, "values": {"band_gap_eV": 1.91, "gap_type": "indirect", "valence_top_at": "Γ", "conduction_bottom_at": "zone-boundary point k = (0.5, 0.5, −0.5)", "least_direct_gap_eV": 2.45, "least_direct_gap_at": "near k = (0, 0.86, 0)", "band_gap_with_spin_orbit_eV": 1.62, "least_direct_gap_with_spin_orbit_eV": 2.33}, "ground_state": {"method": "r²SCAN+rVV10", "program": "our DFT code", "energy_above_hull_meV_per_atom": 0, "band_gap_eV": 1.54, "band_gap_with_spin_orbit_eV": 1.25, "magnetic_order_without_4f_moments": "none"}, "notes_on_the_results": {"notes": ["The gap with spin–orbit coupling is HSE06's, less the 0.29 eV that the coupling takes from the gap in VASP's r²SCAN on this structure. That is only an estimate, and may be too wide, since VASP's band edges weren't searched for. The least direct gap with it is estimated in the same way. The coupling can't be added in our DFT code, since our PAW files with 4f electrons in the core are only scalar-relativistic.", "The remaining notes are on the crystal's structure and ground state.", "The ground state's band edges weren't searched for again with spin–orbit coupling, so its gap with that may be too wide."]}, "run_times": {"this_property": ["Our DFT code, HSE06 single point with band energies (12 atoms, 3×3×3 k-mesh, bands at 7 k-points): 4.7 min on 16 vCPUs (Intel Xeon)."]}}